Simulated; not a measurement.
{"formula": "RbK2CuF8", "space_group": "P2/m", "property": "magnetic ordering temperature, exchange couplings and magnons", "method": {"name": "r²SCAN fit to collinear orders' energies, with a classical Monte Carlo", "program": "The DFT code and UppASD 6.0.2", "known_error": "Our tests had too few crystals with such spins to give its error."}, "notes": ["The couplings are from the energies of collinear orders, with the relaxed crystal held. 14 runs were made, in cells of up to 24 atoms. The k-meshes have 48 to 54 points.", "The Curie–Weiss temperature is much rougher than an ordering temperature, and can have the wrong sign where couplings compete.", "With the same couplings, quantum spins S would have mean-field and Curie–Weiss temperatures (S + 1)/S times as large as these classical ones.", "The remaining notes are on the crystal's structure and ground state.", "r²SCAN can choose the wrong magnetic order, or give one to a crystal that really has none."], "caution": "Some of these results are doubtful; see the notes after them.", "structure": {"cell": {"a": 4.782, "b": 5.432, "c": 7.619, "beta": 106.23}, "sites": [["Rb", "1a", 0, 0, 0], ["K", "2n", 0.3873, 0.5, 0.7032], ["Cu", "1c", 0, 0, 0.5], ["F", "2m", 0.3248, 0, 0.718], ["F", "2n", 0.2003, 0.5, 0.9943], ["F", "4o", 0.1597, 0.2337, 0.3956]], "relaxed_in": "r²SCAN", "starting_structure": "a calculated one from the Alexandria database"}, "values": {"neel_temperature_K": null}, "ground_state": {"method": "r²SCAN", "program": "dft", "energy_above_hull_meV_per_atom": 24, "magnetic_order": "antiferromagnetic"}, "notes_on_the_results": {"notes": ["This fit gave KCuF₃ five times its measured temperature, so with spins on Cu none of the figures below is given as a value.", "They are fitted to E = −Σ J e·e over pairs of unit vectors, so a positive J favours parallel spins. There are 6 couplings, out to 9.4 Å, which take in those of longer bonds. Of the couplings, 2 are too small to tell from none, and taken as none. The fit misses the energies by 5.1 meV per spin, where those energies span 500 meV per spin. So large a misfit could hide weak couplings that matter, so the results are rough. The spins are Cu 2.0 μB, as their shares of the net moment when all are parallel.", "The chief couplings in meV, each with the first atom's number of such neighbours and how their spins lie: Cu–Cu −4.9 (2 at 4.78 Å, opposed), −121.7 (2 at 5.43 Å, opposed), +119.8 (2 at 7.62 Å, opposed), +61.9 (4 at 9.36 Å, parallel).", "All of one atom's couplings add up to: Cu +261 meV. In such a sum each counts as positive where it favours this order. In the model, parallel spins lie 13 meV per spin above this order, with the structure held.", "In the model this order is stable against every small turn, so no spiral, canting or other order lies lower.", "In a classical Monte Carlo (UppASD) it orders at 262 K, against 1010 K in mean field. In one direction the order has next to no stiffness, so the Monte Carlo's figure depends much on the shape of the sample that was simulated, and isn't given as a value. The Curie–Weiss temperature is +906 K for these classical spins.", "Magnons, by UppASD's linear spin-wave theory without anisotropy: their band is 261 meV wide, and long waves travel at 67 km/s in the fastest direction and 7.7 in the slowest. But the long waves depend too much on distant couplings for that to be given as a value.", "Its runs with parallel spins, which should all be in one state, have net moments from 1.0 to 2.0 μB per spin. So some of these couplings may be false.", "The remaining notes are on the crystal's structure and ground state.", "The crystal's relaxation began in space group P-1 with 12 atoms in the primitive cell, and ended within 0.03 Å of the higher symmetry of space group P2/m.", "Without a U, the gap in r²SCAN of a compound with moments on an open d shell can be several times too narrow."]}, "run_times": {"this_property": ["r²SCAN single point, 14 runs (24 atoms, spin-polarised): from 12 s (48 k-points) to 33 s (54 k-points) on 16 vCPUs (Intel Xeon), summing to 5.6 min.", "UppASD, classical Heisenberg Monte Carlo temperature scan with the model's ground state and spin waves (2 spins and 10 couplings per cell, supercells of some thousands of spins): 19 s on 16 vCPUs (Intel Xeon).", "Together these used 94 vCPU-minutes."]}}